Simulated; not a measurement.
{"material": "amorphous Si₀.₉Y₀.₁O₁.₆₇N₀.₁₉ on GaN", "family": "amorphous insulators on GaN and silicon carbide", "design": {"channel": "GaN", "host": "Si", "guest": "Y", "share": 0.1, "nitrogen": 0.1}, "what": "one cell of amorphous Si₀.₉Y₀.₁O₁.₆₇N₀.₁₉", "formula": "Y4N8O66Si36", "method": "Quenched from the melt with the learned potential PET-MAD, which also gave the vibrations, and relaxed with its cell in r²SCAN (our DFT code). The gap with vibrations is from one snapshot, so its difference from the gap at rest is noisy. A gap is at Γ. It passes over one filled level for every 20 anions, and up to as many empty ones that are spread over fewer than ten atoms. The optical permittivity is from r²SCAN in VASP.", "check_against_measurements": {"summary": "Barriers for holes were compared with 18 photoemission values from three groups, mostly of simple oxides on GaN. A change of insulator within one group's values was 0.63 eV off, against 1.03 eV for predicting no change, but among the metal oxides alone it was hardly better than predicting no change. Barriers for electrons failed the same check (1.6 eV off, no better than no change), and oxynitrides, the interface's own dipole and the other properties are unchecked.", "properties": {"barrier for holes": {"bar": "missed, with an error in a change of 0.63 eV, where 0.5 was allowed and predicting no change gives 1.03", "least_change_taken_as_resolved": "0.65 eV"}}, "failed": {"barrier for electrons": "an error in a change of 1.63 eV, against a bar of 0.50 and 1.60 for predicting no change"}}, "known_limit": "Against 12 measured cases on GaN and SiC, ten of this method's conduction edges were within about 0.8 eV, as often high as low. MgO's was about 3 eV too low, and that of an oxide of Al and Ti 1.5 eV too high. So a change in the barrier for electrons between insulators was no better than predicting none.", "caveats": ["By our own rule, a cell is partly crystallised if its cations' strongest Bragg peak is over half a perfect crystal's. Glassy ones have 0.15 to 0.4 of it, and some lie between.", "The hybrid's gaps of these glasses can miss those of real films by about 2 eV either way. Silica's is 9.9 eV against a measured 8.9 (Afanas'ev and Stesmans, 2000), and MgO's barriers on GaN are 2.3 eV for holes and 0.1 for electrons, against a measured 1.2 and 2.8 (Supardan and colleagues, 2019)."], "quench_ps": 13.8, "partly_crystallised": false, "density_g_cm3": 2.552, "optical_permittivity_zz": 2.412, "gap_ev": {"r2scan": 4.658, "hse06": 5.74, "dielectric_dependent_pbe0": 8.154, "dielectric_dependent_pbe0_with_vibrations": 8.075}, "cations": {"Si": {"anions_around": 3.944, "median_bond_angstrom": 1.628}, "Y": {"anions_around": 5.75, "median_bond_angstrom": 2.28}}, "largest_force_left_ev_angstrom": 0.029, "structure_from_learned_potential": {"lattice_angstrom": [[11.793, 0.0, 0.0], [0.0, 11.793, 0.0], [0.0, 0.0, 11.793]], "sites_fractional": [["O", 0.453, 0.949, 0.348], ["O", 0.1632, 0.921, 0.6464], ["O", 0.7269, 0.4675, 0.6663], ["O", 0.6206, 0.6804, 0.3244], ["Si", 0.2006, 0.7235, 0.8304], ["Si", 0.8594, 0.7573, 0.536], ["Si", 0.6105, 0.4178, 0.6154], ["Si", 0.8438, 0.5061, 0.6067], ["O", 0.8515, 0.1766, 0.9584], ["O", 0.166, 0.6266, 0.9301], ["N", 0.0769, 0.7849, 0.0828], ["Si", 0.6742, 0.898, 0.1058], ["O", 0.1832, 0.6359, 0.4788], ["N", 0.0307, 0.3919, 0.9039], ["O", 0.1377, 0.331, 0.7424], ["Si", 0.8765, 0.9393, 0.8181], ["Si", 0.4202, 0.5274, 0.4969], ["O", 0.9947, 0.3144, 0.1182], ["O", 0.2473, 0.5181, 0.2877], ["Si", 0.7451, 0.7278, 0.2901], ["O", 0.2048, 0.0829, 0.372], ["Si", 0.0209, 0.1961, 0.185], ["O", 0.3271, 0.9558, 0.1794], ["Si", 0.8232, 0.1832, 0.8239], ["O", 0.5489, 0.9394, 0.1431], ["O", 0.3844, 0.4135, 0.4266], ["Si", 0.2056, 0.1187, 0.0207], ["O", 0.1495, 0.1566, 0.1445], ["O", 0.6256, 0.4284, 0.9176], ["O", 0.9272, 0.2394, 0.7532], ["O", 0.6039, 0.741, 0.7976], ["N", 0.9447, 0.9601, 0.9482], ["O", 0.85, 0.6426, 0.6092], ["Si", 0.032, 0.917, 0.6027], ["O", 0.6283, 0.3011, 0.543], ["O", 0.8288, 0.4303, 0.0095], ["N", 0.5147, 0.2251, 0.8923], ["O", 0.9919, 0.7967, 0.5505], ["O", 0.9374, 0.0938, 0.1406], ["Si", 0.095, 0.7839, 0.2312], ["Si", 0.8689, 0.0583, 0.0292], ["Si", 0.7062, 0.9516, 0.5213], ["O", 0.6903, 0.4522, 0.3007], ["Y", 0.4174, 0.3128, 0.0365], ["O", 0.7601, 0.9735, 0.3984], ["O", 0.1658, 0.6586, 0.7111], ["O", 0.6512, 0.5387, 0.0997], ["O", 0.4459, 0.7575, 0.2153], ["Si", 0.0814, 0.6508, 0.031], ["O", 0.8183, 0.7367, 0.4067], ["Si", 0.5997, 0.3246, 0.8333], ["Si", 0.1662, 0.3295, 0.8817], ["Y", 0.3222, 0.1267, 0.2478], ["O", 0.3659, 0.9794, 0.5601], ["O", 0.0157, 0.6797, 0.2764], ["O", 0.3432, 0.3193, 0.2221], ["O", 0.754, 0.6203, 0.9166], ["Si", 0.2556, 0.6374, 0.3591], ["Si", 0.6005, 0.4508, 0.1954], ["O", 0.1566, 0.1943, 0.9184], ["Si", 0.6019, 0.1686, 0.5622], ["Si", 0.9359, 0.5827, 0.219], ["O", 0.0252, 0.0039, 0.4893], ["Si", 0.0019, 0.3571, 0.763], ["O", 0.5492, 0.5144, 0.5401], ["O", 0.2757, 0.3828, 0.9373], ["O", 0.8152, 0.6438, 0.2065], ["Si", 0.2465, 0.6482, 0.6013], ["O", 0.6702, 0.8101, 0.0011], ["N", 0.0037, 0.549, 0.0888], ["O", 0.5349, 0.1452, 0.6799], ["Si", 0.7068, 0.7471, 0.8839], ["Si", 0.4898, 0.6521, 0.2923], ["O", 0.0662, 0.9097, 0.2803], ["O", 0.9481, 0.4512, 0.6789], ["Si", 0.7167, 0.5071, 0.9848], ["O", 0.1695, 0.988, 0.9995], ["N", 0.4755, 0.5165, 0.2374], ["O", 0.5367, 0.3824, 0.7248], ["O", 0.7205, 0.0943, 0.5636], ["Si", 0.1249, 0.9777, 0.3872], ["Si", 0.4403, 0.8955, 0.2173], ["Y", 0.8683, 0.1205, 0.4082], ["Si", 0.0735, 0.8947, 0.9749], ["Si", 0.4807, 0.9843, 0.4776], ["Si", 0.8089, 0.4084, 0.3545], ["O", 0.7472, 0.0078, 0.0657], ["O", 0.5161, 0.1201, 0.4644], ["O", 0.7164, 0.2619, 0.7939], ["O", 0.8115, 0.82, 0.8267], ["Si", 0.2643, 0.8895, 0.5596], ["O", 0.3356, 0.1468, 0.0504], ["N", 0.5737, 0.9095, 0.5521], ["Si", 0.9639, 0.4139, 0.0282], ["O", 0.8012, 0.2752, 0.3633], ["N", 0.397, 0.6427, 0.406], ["O", 0.0108, 0.1892, 0.3175], ["O", 0.5688, 0.3323, 0.1406], ["O", 0.3268, 0.766, 0.8283], ["Si", 0.3617, 0.4359, 0.2896], ["O", 0.8359, 0.4636, 0.4783], ["O", 0.7936, 0.0497, 0.7973], ["O", 0.2029, 0.8757, 0.4402], ["O", 0.7345, 0.8408, 0.2146], ["Y", 0.4722, 0.8342, 0.7293], ["O", 0.9157, 0.4633, 0.2807], ["O", 0.3404, 0.5486, 0.6084], ["Si", 0.5047, 0.1158, 0.8084], ["O", 0.4718, 0.9903, 0.829], ["O", 0.1037, 0.8195, 0.8628], ["O", 0.7892, 0.8633, 0.5895], ["O", 0.9623, 0.9537, 0.712], ["O", 0.2184, 0.7364, 0.2705], ["O", 0.3208, 0.7696, 0.5985]]}, "structure_after_r2scan": {"lattice_angstrom": [[11.973, -0.102, -0.008], [-0.102, 11.613, 0.169], [-0.008, 0.169, 11.862]], "sites_fractional": [["O", 0.4578, 0.9547, 0.3443], ["O", 0.1639, 0.9222, 0.6428], ["O", 0.7269, 0.465, 0.6673], ["O", 0.6266, 0.6797, 0.3283], ["Si", 0.1989, 0.7189, 0.8284], ["Si", 0.8571, 0.7622, 0.5368], ["Si", 0.6099, 0.4187, 0.6182], ["Si", 0.8405, 0.5109, 0.6076], ["O", 0.8606, 0.1768, 0.9539], ["O", 0.1583, 0.6219, 0.9289], ["N", 0.0802, 0.7829, 0.0809], ["Si", 0.6785, 0.8979, 0.1029], ["O", 0.1892, 0.6333, 0.4771], ["N", 0.0266, 0.3954, 0.9042], ["O", 0.1329, 0.3418, 0.7439], ["Si", 0.88, 0.9391, 0.8142], ["Si", 0.4203, 0.5271, 0.4999], ["O", 0.9891, 0.3099, 0.1179], ["O", 0.2554, 0.5199, 0.2876], ["Si", 0.7496, 0.7295, 0.2924], ["O", 0.2034, 0.0837, 0.3636], ["Si", 0.0199, 0.1882, 0.1811], ["O", 0.3377, 0.9576, 0.174], ["Si", 0.824, 0.1854, 0.8227], ["O", 0.5579, 0.9435, 0.1412], ["O", 0.385, 0.4123, 0.4304], ["Si", 0.203, 0.1232, 0.0208], ["O", 0.1489, 0.1588, 0.1435], ["O", 0.6206, 0.4246, 0.9231], ["O", 0.9228, 0.2479, 0.7489], ["O", 0.6027, 0.7461, 0.8009], ["N", 0.9504, 0.9576, 0.9413], ["O", 0.8401, 0.6484, 0.6142], ["Si", 0.0342, 0.9171, 0.6013], ["O", 0.6266, 0.3037, 0.5462], ["O", 0.8249, 0.4244, 0.007], ["N", 0.5091, 0.2218, 0.8936], ["O", 0.9893, 0.7962, 0.5534], ["O", 0.9457, 0.0818, 0.1321], ["Si", 0.0986, 0.7814, 0.229], ["Si", 0.8762, 0.0537, 0.0217], ["Si", 0.6983, 0.9513, 0.5232], ["O", 0.6913, 0.4418, 0.3029], ["Y", 0.4167, 0.3203, 0.033], ["O", 0.7472, 0.9771, 0.3989], ["O", 0.1658, 0.6559, 0.7087], ["O", 0.6562, 0.5339, 0.1032], ["O", 0.4548, 0.7597, 0.2171], ["Si", 0.0785, 0.6479, 0.0305], ["O", 0.8229, 0.7435, 0.4067], ["Si", 0.5988, 0.3215, 0.8371], ["Si", 0.1612, 0.3363, 0.8822], ["Y", 0.3247, 0.1266, 0.2448], ["O", 0.3625, 0.9846, 0.5497], ["O", 0.0215, 0.6726, 0.2747], ["O", 0.3452, 0.3214, 0.2229], ["O", 0.7499, 0.6182, 0.9161], ["Si", 0.2618, 0.6388, 0.3585], ["Si", 0.6012, 0.4457, 0.1998], ["O", 0.151, 0.1981, 0.9182], ["Si", 0.6016, 0.1683, 0.5647], ["Si", 0.9357, 0.5793, 0.2202], ["O", 0.0266, 0.0031, 0.485], ["Si", 0.9993, 0.3656, 0.7634], ["O", 0.5477, 0.5165, 0.5431], ["O", 0.2716, 0.3877, 0.9362], ["O", 0.8184, 0.6439, 0.2128], ["Si", 0.2473, 0.6462, 0.6009], ["O", 0.6712, 0.8064, 0.0032], ["N", 0.9967, 0.5463, 0.089], ["O", 0.5356, 0.1436, 0.6828], ["Si", 0.7056, 0.748, 0.8852], ["Si", 0.4967, 0.6528, 0.296], ["O", 0.0667, 0.9064, 0.2777], ["O", 0.9469, 0.4612, 0.6776], ["Si", 0.7147, 0.5026, 0.987], ["O", 0.1705, 0.9896, 0.0003], ["N", 0.4822, 0.5161, 0.2431], ["O", 0.5384, 0.3829, 0.7285], ["O", 0.7159, 0.0919, 0.5688], ["Si", 0.1224, 0.9774, 0.3825], ["Si", 0.4492, 0.8995, 0.2151], ["Y", 0.8682, 0.1142, 0.4151], ["Si", 0.0776, 0.8941, 0.9707], ["Si", 0.4801, 0.9853, 0.4753], ["Si", 0.8086, 0.4086, 0.3625], ["O", 0.7533, 0.0059, 0.0551], ["O", 0.5184, 0.1229, 0.466], ["O", 0.7144, 0.2607, 0.8022], ["O", 0.8114, 0.8195, 0.8267], ["Si", 0.2624, 0.8922, 0.5557], ["O", 0.331, 0.1547, 0.049], ["N", 0.5675, 0.9068, 0.5535], ["Si", 0.9581, 0.4111, 0.0271], ["O", 0.8069, 0.275, 0.3883], ["N", 0.401, 0.6445, 0.4066], ["O", 0.0039, 0.1755, 0.3122], ["O", 0.5628, 0.3285, 0.1449], ["O", 0.3256, 0.7559, 0.8275], ["Si", 0.366, 0.4359, 0.2928], ["O", 0.8326, 0.4777, 0.4779], ["O", 0.7987, 0.0504, 0.7948], ["O", 0.1985, 0.8751, 0.4395], ["O", 0.7395, 0.8429, 0.2128], ["Y", 0.4684, 0.8306, 0.731], ["O", 0.9141, 0.4575, 0.2838], ["O", 0.3411, 0.5475, 0.6101], ["Si", 0.4966, 0.1142, 0.809], ["O", 0.4575, 0.9872, 0.8272], ["O", 0.1096, 0.8206, 0.86], ["O", 0.7875, 0.8671, 0.5881], ["O", 0.964, 0.9547, 0.7075], ["O", 0.2215, 0.7391, 0.2695], ["O", 0.319, 0.7714, 0.5967]]}, "run_times": ["r²SCAN and HSE06 on the channel's crystal in our DFT code (4 atoms): 11 s on 16 vCPUs (Intel Xeon).", "melt, quench and vibrations of the glass with PET-MAD, 6 runs (114 atoms): 2,465 to 4,131 s each on 4 vCPUs (AMD EPYC).", "r²SCAN relaxation of the glass in our DFT code, 6 runs (114 atoms): 252 to 622 s each on 16 vCPUs (Intel Xeon).", "levels of the glass in our DFT code, once with HSE06 and twice with dielectric-dependent PBE0, 6 runs (114 atoms): 255 to 846 s each on 16 vCPUs (Intel Xeon).", "melt and quench of the insulator on the channel with PET-MAD, 10 runs (297 atoms): 1,230 to 1,761 s each on 16 vCPUs (AMD EPYC).", "r²SCAN relaxation of the stack in our DFT code, 10 runs (387 atoms): 544 to 1,233 s each on 16 vCPUs (Intel Xeon)."]}